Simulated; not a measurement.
{"material": "amorphous Hf₅₀Al₁₈Si₁₈Zr₁₄ oxynitride with 44% N", "family": "amorphous high-κ oxides", "design": {"base": "Hf", "second": "Al", "second_percent": 18, "third": "Zr", "third_percent": 14, "fourth": "Si", "fourth_percent": 18, "nitrogen": 44}, "nominal_atomic_percent": {"Al": 7.02, "Hf": 19.49, "N": 26.85, "O": 34.17, "Si": 7.02, "Zr": 5.46}, "method": "One cell of this glass, which learned potentials quenched from the melt and DFT then relaxed. One cell's values scatter about the glass's. Springs kept the hot anions from pairing. So fast a quench leaves more disorder than a real glass has, and the composition may really crystallise or unmix. VASP then calculated the cells in r²SCAN+rVV10 at one k-point, without spin. A cell counts as relaxed if no force is over 0.15 eV/Å. A learned potential proposes how the ions follow a strain or a field, and directions in which it slides are pinned. That can leave one cell's modulus a fifth too high. The moduli are Voigt's averages, an upper bound. Neighbours are counted within 1.32 times the cation's usual distance to its three nearest anions, and their means are over the cations. The mean bond length averages each kind of bond's median. The formation energy is from the elements' crystals and molecules, whose runs had their own cutoff and k-meshes, with no correction. The electrons' responses are plain r²SCAN's. The spectrum is of independent electrons on a finer mesh, with the empty bands raised by HSE06's shift. Tauc's line is fitted where α is 30,000 to 200,000 per cm, and no gap is given where it ends well below the cells' lowest transitions. The index is at 633 nm, from ε∞ in a finite field, with that spectrum's dispersion.", "check_against_measurements": {"summary": "Against measurements on dense films and bulk glasses of oxides and oxynitrides, this method's mean error, and its root-mean-square error in a change, were: density 1% low and 5% (45 cases); Young's modulus 18% low and 21% (29 cases); index 1% high and 3% (34 cases); dielectric constant κ 3% low and 37% (76 cases); Tauc gap 13% low and 23% (31 cases, and 1 with no value). Over amorphous materials of all sorts, they were 1% high and 2% for 50 bond lengths, and 1% high and 13% for 53 coordination numbers. No formation energy or thermal conductivity was compared.", "properties": {"density": {"bar": "met", "least_change_taken_as_resolved": "12%"}, "Young's modulus": {"bar": "missed, with an error in a change of 21% (23% among films), against a bar of 11% and 64% for predicting no change", "least_change_taken_as_resolved": "26%"}, "refractive index": {"bar": "missed, with an error in a change of 4.1% among films, against a bar of 3.5% and 19% for predicting no change", "least_change_taken_as_resolved": "7%"}, "dielectric constant κ": {"bar": "missed, with an error in a change of 37% (45% among films), against a bar of 15% and 90% for predicting no change", "least_change_taken_as_resolved": "57%"}, "Tauc gap": {"bar": "missed, with an error in a change of 23%, against a bar of 9% and 39% for predicting no change", "least_change_taken_as_resolved": "26%"}, "mean bond length": {"bar": "missed, with an error in a change of 2.7% among films, against a bar of 2% and 22% for predicting no change", "least_change_taken_as_resolved": "4%"}, "mean coordination number": {"bar": "missed, with an error in a change of 13% (15% among films), against a bar of 10% and 69% for predicting no change", "least_change_taken_as_resolved": "17%"}}}, "atoms_in_the_cell": {"Al": 7, "Hf": 20, "N": 27, "O": 34, "Si": 7, "Zr": 5}, "density_g_per_cm3": 7.292, "youngs_modulus_gpa": 142.65, "mean_coordination": 5.385, "mean_bond_length_angstrom": 2.047, "formation_energy_ev_per_atom": -2.562, "static_dielectric_constant": 21.82, "refractive_index": 2.268, "tauc_gap_ev": 3.558, "bulk_modulus_gpa": 146.395, "shear_modulus_gpa": 53.323, "electronic_dielectric_constant": 4.896, "hse06_gap_between_levels_at_gamma_ev": 3.549, "failures": [], "structure_from_the_learned_potential": {"cubic_cell_side_angstrom": 10.679, "positions_angstrom": {"Al": [[1.531, 4.693, 3.497], [7.403, 8.772, 10.198], [4.256, 3.694, 9.662], [1.451, 5.32, 10.669], [0.808, 6.988, 2.255], [9.88, 8.999, 7.168], [0.141, 1.077, 6.851]], "Hf": [[6.537, 1.587, 4.814], [10.035, 1.581, 3.871], [10.469, 0.216, 0.798], [4.213, 6.903, 8.661], [6.527, 4.072, 7.524], [2.206, 8.859, 0.563], [2.837, 1.601, 1.938], [1.502, 4.385, 7.42], [2.108, 1.483, 9.395], [7.106, 5.688, 10.423], [9.059, 5.381, 4.36], [6.852, 3.208, 1.804], [7.56, 0.513, 7.709], [10.08, 3.358, 1.452], [9.416, 3.667, 9.238], [5.299, 0.896, 10.173], [5.909, 5.943, 4.196], [7.678, 0.007, 1.927], [5.048, 9.247, 5.634], [7.322, 7.014, 7.642]], "N": [[3.802, 8.52, 1.921], [8.548, 1.644, 5.352], [2.833, 3.064, 8.28], [6.018, 0.37, 6.364], [2.718, 6.002, 7.575], [3.69, 0.318, 8.785], [10.521, 2.888, 7.12], [4.872, 5.986, 2.341], [6.243, 7.402, 9.377], [6.749, 1.426, 0.873], [10.454, 2.13, 10.435], [0.347, 5.057, 9.19], [3.385, 10.539, 6.051], [3.13, 3.692, 2.65], [0.812, 0.653, 5.148], [4.274, 8.171, 7.104], [3.241, 2.323, 5.163], [8.502, 4.208, 0.449], [5.513, 2.695, 3.379], [9.57, 9.059, 5.332], [1.139, 7.047, 0.432], [8.008, 2.504, 7.958], [2.264, 6.465, 3.286], [9.627, 10.593, 2.796], [7.957, 5.251, 8.625], [4.565, 7.59, 4.414], [5.529, 4.186, 0.539]], "O": [[8.63, 2.3, 2.511], [8.636, 10.048, 0.294], [5.931, 10.229, 3.373], [0.317, 9.333, 10.305], [10.207, 6.632, 3.364], [5.452, 2.442, 8.795], [4.373, 0.223, 1.255], [6.671, 10.303, 9.258], [1.784, 8.399, 5.573], [8.883, 6.707, 6.06], [8.317, 4.223, 5.966], [3.204, 4.995, 0.087], [1.892, 0.303, 0.553], [0.946, 8.808, 2.297], [9.489, 0.035, 7.461], [0.845, 4.752, 1.592], [4.285, 4.836, 4.848], [8.702, 8.388, 8.384], [6.252, 5.817, 6.365], [5.737, 2.908, 6.096], [2.753, 0.228, 3.414], [3.067, 8.334, 9.511], [0.589, 8.282, 7.947], [10.425, 3.855, 3.702], [7.46, 4.761, 3.345], [0.806, 1.864, 2.28], [5.125, 4.977, 8.728], [3.573, 2.31, 0.083], [8.502, 7.288, 0.063], [1.533, 4.944, 5.364], [6.391, 9.197, 1.125], [1.254, 0.369, 7.964], [7.616, 7.235, 3.957], [7.029, 8.535, 6.13]], "Si": [[5.057, 9.624, 2.028], [4.18, 4.707, 1.487], [8.295, 8.01, 5.198], [2.536, 0.809, 4.923], [8.932, 2.848, 6.516], [4.105, 3.371, 4.116], [3.778, 7.165, 2.924]], "Zr": [[2.876, 6.628, 5.614], [4.212, 1.618, 7.076], [2.53, 9.347, 7.643], [0.54, 9.32, 4.22], [10.337, 7.465, 9.68]]}}, "structure_relaxed_by_dft": {"cubic_cell_side_angstrom": 10.669, "positions_angstrom": {"Al": [[1.52, 4.72, 3.461], [7.408, 8.781, 10.204], [4.235, 3.681, 9.66], [1.443, 5.324, 10.648], [0.808, 7.018, 2.222], [9.869, 8.996, 7.165], [0.146, 1.079, 6.831]], "Hf": [[6.498, 1.544, 4.804], [10.032, 1.58, 3.892], [10.509, 0.162, 0.861], [4.211, 6.872, 8.645], [6.493, 4.048, 7.522], [2.26, 8.882, 0.551], [2.859, 1.595, 1.948], [1.503, 4.384, 7.393], [2.011, 1.528, 9.429], [7.118, 5.7, 10.448], [9.068, 5.39, 4.357], [6.84, 3.196, 1.8], [7.564, 0.502, 7.692], [10.089, 3.328, 1.446], [9.396, 3.682, 9.218], [5.281, 0.885, 10.149], [5.905, 5.902, 4.213], [7.71, 0.054, 1.924], [5.033, 9.23, 5.647], [7.309, 6.998, 7.659]], "N": [[3.837, 8.522, 1.918], [8.496, 1.631, 5.344], [2.829, 3.066, 8.303], [5.991, 0.373, 6.39], [2.746, 5.965, 7.527], [3.651, 0.29, 8.822], [10.513, 2.883, 7.081], [4.883, 5.965, 2.337], [6.249, 7.386, 9.393], [6.729, 1.431, 0.848], [10.541, 2.125, 10.423], [0.353, 5.073, 9.156], [3.384, 10.526, 6.058], [3.104, 3.702, 2.654], [0.799, 0.609, 5.132], [4.255, 8.16, 7.102], [3.191, 2.328, 5.178], [8.513, 4.19, 0.441], [5.472, 2.689, 3.371], [9.517, 9.073, 5.338], [1.169, 7.061, 0.414], [8.002, 2.503, 7.948], [2.267, 6.489, 3.249], [9.635, 10.557, 2.839], [7.937, 5.233, 8.624], [4.571, 7.576, 4.409], [5.519, 4.158, 0.535]], "O": [[8.617, 2.206, 2.455], [8.663, 10.054, 0.306], [5.968, 10.279, 3.37], [0.369, 9.348, 10.266], [10.227, 6.689, 3.385], [5.443, 2.424, 8.785], [4.379, 0.232, 1.26], [6.677, 10.291, 9.253], [1.747, 8.394, 5.536], [8.878, 6.708, 6.069], [8.323, 4.227, 5.946], [3.19, 4.974, 0.091], [1.924, 0.307, 0.568], [0.944, 8.855, 2.231], [9.501, 0.04, 7.459], [0.824, 4.772, 1.586], [4.259, 4.831, 4.853], [8.69, 8.388, 8.382], [6.233, 5.808, 6.368], [5.705, 2.901, 6.08], [2.804, 0.229, 3.418], [3.064, 8.272, 9.502], [0.595, 8.288, 7.935], [10.388, 3.84, 3.665], [7.467, 4.742, 3.341], [0.804, 1.827, 2.297], [5.114, 4.953, 8.723], [3.546, 2.307, 0.086], [8.517, 7.3, 0.072], [1.468, 4.979, 5.326], [6.421, 9.207, 1.135], [1.283, 0.421, 7.931], [7.605, 7.2, 3.968], [7.005, 8.532, 6.141]], "Si": [[5.085, 9.632, 2.033], [4.174, 4.69, 1.49], [8.266, 8.004, 5.206], [2.522, 0.787, 4.926], [8.913, 2.839, 6.496], [4.07, 3.364, 4.125], [3.799, 7.161, 2.908]], "Zr": [[2.852, 6.647, 5.581], [4.175, 1.619, 7.088], [2.551, 9.381, 7.694], [0.478, 9.265, 4.194], [10.357, 7.472, 9.66]]}}, "run_times": ["melt and quench on the learned potential PET-MAD-S 1.6 (with VASP's single points, to correct its pressure), 6 runs (100 to 103 atoms): 6,364 to 9,401 s each on 4 vCPUs (AMD EPYC).", "r²SCAN+rVV10 relaxation in VASP, 6 runs (100 to 103 atoms): 352 to 810 s each on 16 vCPUs (AMD EPYC, Intel Xeon).", "r²SCAN response to a field in VASP, 4 runs (100 atoms): 1,444 to 1,618 s each on 16 vCPUs (AMD EPYC).", "r²SCAN+rVV10 force constants in VASP, 4 runs (100 atoms): 564 to 887 s each on 16 vCPUs (AMD EPYC, Intel Xeon).", "r²SCAN+rVV10 elastic constants in VASP, 6 runs (100 to 103 atoms): 844 to 1,278 s each on 16 vCPUs (AMD EPYC, Intel Xeon).", "HSE06 levels in VASP, 4 runs (100 atoms): 201 to 296 s each on 16 vCPUs (AMD EPYC).", "r²SCAN optical spectrum in VASP, 4 runs (100 atoms): 630 to 941 s each on 16 vCPUs (AMD EPYC, Intel Xeon)."]}